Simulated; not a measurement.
{"formula": "RbPH", "space_group": "P1", "property": "spin–orbit splittings at the band edges", "method": {"name": "r²SCAN with spin–orbit coupling", "program": "dft", "known_error": "In our tests on 11 semiconductors with no atom heavier than tellurium, r²SCAN's split-off energies were typically 5% under the measured ones (in Carrier and Wei, arXiv:cond-mat/0403409), while its gaps are usually too narrow, and its spin splittings have had only one test against measurement (Sakano et al., arXiv:1205.3005)."}, "notes": ["The bands, and so the gap, were made self-consistent with spin–orbit coupling, with no atom moved.", "Coordinates of k are in the reciprocal axes of the conventional cell.", "The remaining notes are on the crystal's structure and ground state.", "The gap in r²SCAN+rVV10 is typically 20 to 30% too narrow, by our tests."], "values": {"r²SCAN_gap_without_the_coupling_eV": 2.14, "r²SCAN_gap_with_the_coupling_eV": 2.13, "valence_top_at": "zone-boundary point k = (0, 0.5, −0.5)", "conduction_bottom_at": "near k = (0, 0.19, 0.25)", "valence_spin_splitting_meV": 0, "valence_spin_splitting_coefficient_α_eV_Å": "under 0.05", "conduction_spin_splitting_meV": 1}, "structure": {"cell": {"a": 5.199, "b": 6.235, "c": 6.138, "alpha": 88.7, "beta": 68.26, "gamma": 65.68}, "sites": [["Rb", "1a", 0, 0, 0], ["Rb", "1a", 0.0417, 0.502, 0.4567], ["P", "1a", 0.3843, 0.8814, 0.3725], ["P", "1a", 0.6851, 0.6126, 0.0565], ["H", "1a", 0.3984, 0.738, 0.5597], ["H", "1a", 0.4841, 0.5311, 0.0072]], "relaxed_in": "r²SCAN+rVV10", "starting_structure": "a calculated one from the Alexandria database"}, "ground_state": {"method": "r²SCAN+rVV10", "program": "dft", "energy_above_hull_meV_per_atom": 23, "magnetic_order": "none"}, "notes_on_the_results": {"notes": ["Without the coupling, neither edge is a threefold level that lies clear of the other bands, so no split-off energy is given.", "Spins at the valence edge: the band's two branches lie within 1 meV of each other. Near the zone-boundary point k = (0, 0.5, −0.5) they have no splitting that is linear in k, or one with a coefficient under 0.05 eV Å. The fit gives about 0.020, which is too small to be resolved here.", "Spins at the conduction edge: the band's two branches lie 1.5 meV apart. The edge is a valley away from the k-points at which time reversal makes them meet, so it has no linear coefficient."]}, "run_times": {"this_property": ["r²SCAN single point, 2 runs (6 atoms): 6 s (60 k-points) and 9 s (245 k-points) on 4 vCPUs (AMD EPYC).", "r²SCAN single point with band energies (6 atoms, 60 k-points, bands at 204 k-points): 14 s on 16 vCPUs (Intel Xeon).", "r²SCAN single point with band energies, 2 runs (6 atoms, 60 k-points): 9 s (bands at 66 k-points) and 9 s (bands at 60 k-points) on 4 vCPUs (AMD EPYC).", "r²SCAN+SOC single point with band energies (6 atoms, 60 k-points, with a search for the band edges over many further k-points): 10 s on 16 vCPUs (AMD EPYC).", "Together these used 8.6 vCPU-minutes."]}}